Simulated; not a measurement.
{"formula": "TlMoCl6", "space_group": "R-3m", "property": "Bader charges", "method": {"name": "r²SCAN+U+rVV10 (U = 2.7 eV on Mo), with Bader's analysis of the density", "program": "our DFT code", "known_error": "In our tests on over 100 crystals, our DFT code's and VASP's mean charges of an element differed by 0.01 e in the median, and by about 0.3 e at most, in perchlorates, where our DFT code's match a calculation with all the electrons."}, "notes": ["A Bader charge is not an oxidation state: in a salt it's usually smaller, and in an alloy it also counts how the atoms share the space.", "Our own script averages the atoms' charges, and gives any maximum of the density on a bond between two like atoms of a non-metal or metalloid to those atoms.", "The values leave out spin–orbit coupling.", "The remaining notes are on the crystal's structure and ground state.", "r²SCAN+U+rVV10 can choose the wrong magnetic order, or give one to a crystal that really has none."], "caution": "The crystal's structure or ground state is in some doubt; see the notes after the results.", "values": {"mean_charges_e": {"Tl": 0.82, "Mo": 2.17, "Cl": -0.5}, "mean_basin_volumes_Å3": {"Tl": 29.8, "Mo": 11.2, "Cl": 28.2}}, "structure": {"cell": {"a": 9.298, "c": 8.413}, "sites": [["Tl", "3a", 0, 0, 0], ["Mo", "3b", 0, 0, 0.5], ["Cl", "18h", 0.1184, 0.8816, 0.6605]], "relaxed_in": "r²SCAN+U+rVV10 (U = 2.7 eV on Mo)", "starting_structure": "a calculated one, made by putting other elements into a structure from the Materials Project or the Crystallography Open Database and relaxing it with the learned potential PET-OMat"}, "ground_state": {"method": "r²SCAN+U+rVV10", "program": "our DFT code", "energy_above_hull_meV_per_atom": 113, "magnetic_order": "ferromagnetic", "kind_of_order_is_decided_in_this_method": false}, "notes_on_the_results": {"notes": ["The remaining notes are on the crystal's structure and ground state.", "The crystal's strongest bonds, judged by their lengths, formed chains before its relaxation, and now form a three-dimensional network.", "The crystal lies 113 meV per atom above another structure of this formula, one from our own calculations in space group R3.", "The magnetic order is undecided, since the lowest states are too close to rank with confidence.", "The gap depends on the order: in r²SCAN+U+rVV10 and on the same k-points, another state, with opposed spins and no net moment, has a gap that is 0.21 eV wider.", "The gap in r²SCAN+U+rVV10 may be too narrow, but a U on Mo or W can also open a gap in a crystal that is really a metal."]}, "run_times": {"this_property": ["Our DFT code, r²SCAN+U+rVV10 single point with Bader charges (8 atoms, 256 k-points, spin-polarised): 55 s on 4 vCPUs (Intel Xeon)."]}}